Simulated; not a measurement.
{"formula": "TiNbMo", "space_group": "Fmm2", "property": "Bader charges", "method": {"name": "r²SCAN, with Bader's analysis of the density", "program": "our DFT code", "known_error": "In our tests on over 100 crystals, our DFT code's and VASP's mean charges of an element differed by 0.01 e in the median, and by about 0.3 e at most, in perchlorates, where our DFT code's match a calculation with all the electrons."}, "notes": ["A Bader charge is not an oxidation state: in a salt it's usually smaller, and in an alloy it also counts how the atoms share the space.", "Our own script averages the atoms' charges, and gives any maximum of the density on a bond between two like atoms of a non-metal or metalloid to those atoms.", "Electrons between the atoms, as in an electride, count as an atom's unless the density has a maximum there."], "values": {"mean_charges_e": {"Ti": 0.81, "Nb": -0.09, "Mo": -0.72}, "mean_basin_volumes_Å3": {"Ti": 12.6, "Nb": 18.5, "Mo": 19.1}}, "structure": {"cell": {"a": 3.213, "b": 4.703, "c": 13.286}, "sites": [["Ti", "4a", 0, 0, 0], ["Nb", "4a", 0, 0, 0.3208], ["Mo", "4a", 0, 0, 0.6582]], "relaxed_in": "r²SCAN", "starting_structure": "a calculated one, made by putting other elements into a structure from the Materials Project or the Crystallography Open Database and relaxing it with the learned potential PET-OMat"}, "ground_state": {"method": "r²SCAN", "program": "our DFT code", "energy_above_hull_meV_per_atom": 70, "magnetic_order": "none"}, "notes_on_the_results": {"notes": ["The remaining notes are on the crystal's structure and ground state.", "Another structure of this formula, one from Alexandria in space group P3m1, lies 51 meV per atom below the crystal."]}, "run_times": {"this_property": ["Our DFT code, r²SCAN single point with Bader charges (3 atoms, 4,116 k-points): 34 s on 4 vCPUs (AMD EPYC)."]}}